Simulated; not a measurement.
{"title": "Condensation, on hydroxylated α-Al₂O₃(0001), with 15.3 bridging OH per nm²: first ZnMe₂ binds at O–H and loses Me as CH₄; then H₂O replaces the grafted group's Me with OH, releasing CH₄; and in this step the grafted group loses OH as H₂O to another O–H", "sort": "condensation", "process": "Steps of this sort occur in a film's cross-linking during atomic layer deposition. These molecules and this surface are one of many combinations that were calculated for comparison, and need not be a working process.", "equation": "O–H* + O–Zn(OH)* → (O)₂Zn* + H₂O", "notation": "A star marks what is bound to the surface. The atoms before a grafted atom count the surface's hydrogens that its ligands have taken, and it may be bonded to more. Me is methyl.", "surface": "hydroxylated α-Al₂O₃(0001), with 15.3 bridging OH per nm², carrying the product of O–H* + ZnMe₂ → O–ZnMe* + CH₄, and then of O–ZnMe* + H₂O → O–Zn(OH)* + CH₄. Its Zn atom is bonded to one O and two OH of the face's own", "molecules": ["ZnMe₂, dimethylzinc", "H₂O, water"], "series": [{"series": "on several surfaces: first ZnMe₂ binds at X–H and loses Me as CH₄; then H₂O replaces the grafted group's Me with OH, releasing CH₄; and in this step the grafted group loses OH as H₂O to another X–H", "what_changes": "the surface", "here": "hydroxylated α-Al₂O₃(0001), with 15.3 bridging OH per nm²"}], "method": {"slab": "The slab was cut from the bulk crystal, with 4 Al–O₃–Al layers, of which the lowest is held. Each outer Al was replaced by three H. Its back is bare and relaxed. The cell has r²SCAN+rVV10's own lattice constants. For this record DFT relaxed all but the 35 held atoms of the slab's 156 (Al₄₉ZnH₂₁O₈₅), in a periodic cell of 12.58 by 12.58 Å at 120° (1.37 nm²) that is 22.5 Å high. Any DFT that went into making the slab beforehand, as for its lattice constants, was done in our DFT code, another plane-wave PAW code.", "dft": "Plane-wave PAW DFT in VASP 6.6.1, with a cutoff of 500 eV, the Γ point alone, Gaussian smearing of 0.01 eV and a dipole correction. Each gas is one molecule in a box, at the same cutoff. The PAW datasets are VASP's Al, H_GW, O_GW_new and Zn_GW, whose projectors are applied in real space on slabs. Structures were converged on r²SCAN+rVV10's own forces, to 0.03 eV/Å unless a doubt says otherwise, by our optimiser, in which a learned potential only chooses the next point. Each energy is then a single point from a fresh start, with its total moment held at a whole number. Where a closed shell on a slab had orbitals that polarise easily, or a narrow gap, a start with opposed moments was tried too, and a triplet if that won, if the gap was narrow or, in r²SCAN+rVV10, if one atom had filled and empty levels close together. A molecule with a small gap was tried at other total moments. Other methods began from r²SCAN+rVV10's moments, and on a slab kept an open shell's total. The lowest state is given, and that search can miss a lower one. The values in HSE06-D3(BJ), rev-vdW-DF2 and RPBE are such single points on r²SCAN+rVV10's structures, and not those methods' own minima or saddles. RPBE has no dispersion term, so can put a state that dispersion binds, as it does a large adsorbed molecule, far too high. The values on a finer k-mesh are single points on the same structures. Short launches in RPBE start each run, seed its spins, and print the charges of r²SCAN+rVV10's orbitals, which they then hold still. Their energies and forces, of which VASP can warn, aren't used.", "search": "Paths were searched with the potential PET-MAD (PET-MAD-S 1.6, learned from r²SCAN without spin), with D3(BJ) added. From 10 choices of reacting atoms it relaxed 194 poses with the bonds half made, tried to climb from 20 of them to saddles, and drove the bonds from 20 other starts, and found 34 paths, repeats included. The choices were of these sorts: at an OH bonded to two Al and one Zn, with that group's own hydrogen; at an OH bonded to two Al, with that group's own hydrogen; at an OH bonded to two Al and one Zn, with the proton of a neighbour, an OH bonded to two Al; at an OH bonded to two Al, with the proton of a neighbour, an OH bonded to two Al; at an OH bonded to two Al and one Zn, with the proton of a neighbour, an OH bonded to two Al and one Zn. A second learned potential made 146 further searches for saddles. 8 of the lowest paths were then tried in DFT. The record gives one that runs downhill from the gas if there is one, and otherwise the lowest, preferring those without side reactions. Each saddle has a negative curvature in DFT, and was followed down on both sides. A lower path, or another reaction altogether, may exist.", "zero_point_terms": "They are harmonic, from the vibrations of 14 atoms at and around the reacting bonds, with all the others held. Each is for r²SCAN+rVV10's own states, and needn't suit a method whose value is between others. DFT's are from central differences of 0.03 Å, which soften the turning of an X–H, so that a free H₂'s or HF's reads up to about 200i cm⁻¹. "}, "known_errors": ["This sort of step hasn't been checked against measurements. Where 17 of our saddles' energies from the gas were set against experiments, mostly for small molecules on silicon and metals, r²SCAN+rVV10 was off by 0.38 eV on average (70% of their mean size), and too low in 16. On the same structures the error was 0.30 eV (55%) in rev-vdW-DF2, 0.28 eV (51%) in RPBE. These checks, and any counts of repeated searches, are from calculations in our DFT code, another code. On our DFT code's structures for 81 cases, VASP's barriers and energies differed from that code's by a mean 0.016 eV in r²SCAN+rVV10 (1.4% of their mean size), by 0.009 eV or less in HSE06-D3(BJ) and RPBE (under 1%), and by 0.031 eV in rev-vdW-DF2 (3%). In the 38 quickest of 64 cases that were repeated whole, r²SCAN+rVV10's values differed by a median 0.013 eV (1%). But three of those searches ended with another path or site, and had values up to fourfold, or 1.5 eV, apart.", "In 97 random steps of this kind, searched with one potential, a second search with twice the tries found a path more than 0.1 eV lower, or one with no barrier, in 16, where barriers averaged 0.9 eV. Three slower ones hadn't ended, and neither search can find a mechanism that wasn't among its routes.", "In our DFT code, a finer k-mesh moved barriers and reaction energies by under 0.01 eV on average (under 1%), and by 0.17 eV at most.", "Energies are electronic ones, extrapolated to no smearing, with no zero-point, thermal or entropy terms and no spin–orbit coupling. They hold for this slab and coverage, and the slab's size wasn't varied for this case."], "doubts": ["Some of these results are doubtful; see the notes after them."], "reacting_bonds": {"site_and_mechanism": "at an OH bonded to two Al and one Zn, with the proton of a neighbour, an OH bonded to two Al", "bonds_to_form": ["H134–O155"], "bonds_to_break": ["O113–H134"], "pairs_that_the_search_drew_together": ["H140–O113"], "bonds_free_to_break_or_stay": ["Zn154–O155", "O121–H140"]}, "outcome": "One saddle was found on the path. The path's largest rise is from the surface before the step to the products apart.", "values": [{"quantity": "barrier", "definition": "The energy of the saddle less that of the surface before the step.", "eV": {"r²SCAN+rVV10": 1.08, "HSE06-D3(BJ)": 1.14, "rev-vdW-DF2": 1.0, "RPBE": 1.21, "r²SCAN+rVV10 on a finer k-mesh": 1.07}, "agreement": "The slab's 3 methods with dispersion span 0.14 eV, or 13% of r²SCAN+rVV10's value.", "zero_point_term_to_add_eV": {"r²SCAN+rVV10": -0.1}}, {"quantity": "reverse barrier", "definition": "The energy of the saddle less that of the path's end.", "eV": {"r²SCAN+rVV10": 0.13, "HSE06-D3(BJ)": 0.13, "rev-vdW-DF2": 0.1, "RPBE": 0.11, "r²SCAN+rVV10 on a finer k-mesh": 0.13}, "agreement": "The slab's 3 methods with dispersion span 0.03 eV, or 23% of r²SCAN+rVV10's value.", "zero_point_term_to_add_eV": {"r²SCAN+rVV10": -0.12}}, {"quantity": "largest rise", "definition": "Each method's own largest rise from one state to a later one, between the reactants and the products, among the states that it calculated. In r²SCAN+rVV10 it's from the surface before the step to the products apart.", "eV": {"r²SCAN+rVV10": 2.34, "HSE06-D3(BJ)": 2.29, "rev-vdW-DF2": 2.12, "RPBE": 1.9, "r²SCAN+rVV10 on a finer k-mesh": 2.33}, "agreement": "The slab's 3 methods with dispersion span 0.22 eV, or 9% of r²SCAN+rVV10's value.", "zero_point_term_to_add_eV": {"r²SCAN+rVV10": -0.1}}, {"quantity": "reaction energy", "definition": "The energy of the products apart less that of the surface before the step. It's negative where the step releases energy. The surface after was relaxed from this path's end, and may not be in its lowest form.", "eV": {"r²SCAN+rVV10": 2.34, "HSE06-D3(BJ)": 2.29, "rev-vdW-DF2": 2.12, "RPBE": 1.9, "r²SCAN+rVV10 on a finer k-mesh": 2.33}, "agreement": "The slab's 3 methods with dispersion agree on the sign, and span 0.22 eV, or 9% of r²SCAN+rVV10's value. RPBE, without dispersion, has the same sign as r²SCAN+rVV10.", "zero_point_term_to_add_eV": {"r²SCAN+rVV10": -0.1}}, {"quantity": "reaction energy to the lowest product found", "definition": "The same equation's energy, to the lowest product of a separate search over sites and conformers, which a learned potential proposed and DFT relaxed. No path to that product was calculated. This case's series take this value. Its route or site, before it relaxed: with the Zn set on three O of the face's, in a search over the places beside its anchor. In it O121 is bonded to H140, Al107 and Al100; O128 is bonded to H150, Al109 and Al100; O133 is bonded to Al107, Zn154 and Al105; Zn154 is bonded to O114, O133 and O122.", "eV": {"r²SCAN+rVV10": 1.06, "HSE06-D3(BJ)": 1.01, "rev-vdW-DF2": 1.09, "RPBE": 0.99, "r²SCAN+rVV10 on a finer k-mesh": 1.05}, "agreement": "The slab's 3 methods with dispersion agree on the sign, and span 0.08 eV, or 8% of r²SCAN+rVV10's value. RPBE, without dispersion, has the same sign as r²SCAN+rVV10."}, {"quantity": "reaction energy before anything leaves", "definition": "The energy of the path's end less that of the surface before the step.", "eV": {"r²SCAN+rVV10": 0.95, "HSE06-D3(BJ)": 1.01, "rev-vdW-DF2": 0.9, "RPBE": 1.1, "r²SCAN+rVV10 on a finer k-mesh": 0.95}, "agreement": "The slab's 3 methods with dispersion agree on the sign, and span 0.11 eV, or 12% of r²SCAN+rVV10's value. RPBE, without dispersion, has the same sign as r²SCAN+rVV10.", "zero_point_term_to_add_eV": {"r²SCAN+rVV10": 0.02}}, {"quantity": "desorption energy of what leaves", "definition": "The energy of the products apart less that of the path's end. It includes the surface's relaxation afterwards, and no barrier to it was searched for.", "eV": {"r²SCAN+rVV10": 1.39, "HSE06-D3(BJ)": 1.28, "rev-vdW-DF2": 1.22, "RPBE": 0.8, "r²SCAN+rVV10 on a finer k-mesh": 1.39}, "agreement": "The slab's 3 methods with dispersion agree on the sign, and span 0.17 eV, or 12% of r²SCAN+rVV10's value. RPBE, without dispersion, has the same sign as r²SCAN+rVV10.", "zero_point_term_to_add_eV": {"r²SCAN+rVV10": -0.12}}], "rate_constants": {"about": "log₁₀ of rates in s⁻¹ over one saddle at one site, by harmonic transition-state theory. Each takes its method's energies, and r²SCAN+rVV10's quantum vibrations of the atoms that the zero-point terms cover, with those under 50 cm⁻¹ raised to that. The spread is that of the methods with dispersion. It isn't the whole error, since tunnelling, other paths, anharmonic motion and the other atoms' entropy are left out. None is given where a barrier is too low for the theory, or from a molecule that the method binds by under 3kT. They haven't been checked against measurements, and aren't rates of growth or etching.", "tables": [{"of": "From the surface before the step over the saddle. The products lie above this saddle, so the whole step can be far slower.", "rates": [{"celsius": 100, "log10_per_second": {"r²SCAN+rVV10": -1.3, "HSE06-D3(BJ)": -2.2, "rev-vdW-DF2": -0.3, "RPBE": -3.2}, "spread_in_decades": 1.9}, {"celsius": 200, "log10_per_second": {"r²SCAN+rVV10": 1.4, "HSE06-D3(BJ)": 0.7, "rev-vdW-DF2": 2.2, "RPBE": -0.1}, "spread_in_decades": 1.5}, {"celsius": 300, "log10_per_second": {"r²SCAN+rVV10": 3.2, "HSE06-D3(BJ)": 2.6, "rev-vdW-DF2": 3.8, "RPBE": 1.9}, "spread_in_decades": 1.2}, {"celsius": 400, "log10_per_second": {"r²SCAN+rVV10": 4.4, "HSE06-D3(BJ)": 3.9, "rev-vdW-DF2": 5.0, "RPBE": 3.4}, "spread_in_decades": 1.1}]}]}, "notes": ["HSE06-D3(BJ)'s exact exchange is on VASP's coarser grid (PRECFOCK = Fast). "], "states": {"about": "All of these are r²SCAN+rVV10's, unless a key names another method. An atom's number is its place in the cell, and a bonded neighbour is any atom within about 1.3 times the sum of the covalent radii, which at a saddle can be a mere contact. Energies count from the surface before the step, with any arriving gas far away. An imaginary wavenumber is from DFT's curvature along a direction that the optimiser's model gave, so its size is roughly a lower limit. Stiff vibrations are the harmonic ones above 1300 cm⁻¹, of the atoms around the reacting bonds alone. A slab's gap and edges are those of the whole thin slab at its k-points, surface states and underside included, so they aren't the material's own. Where a molecule has no bound empty level, its LUMO is a state of its box. The dipole is the whole cell's, and is positive where its positive end is on top. Bader's charges are from VASP's smooth valence density, in basins that critic2 found, and in tests lay up to 0.23 e from those of our DFT code (about 6% of Si's, and 10% of H's). ", "in_order": [{"state": "the surface before the step", "is": "a minimum", "energy_eV": 0.0, "lengths_Å": {"H134–O155": 3.88, "O113–H134": 0.96, "H140–O113": 1.86, "Zn154–O155": 1.79, "O121–H140": 0.97}, "stiff_vibrations_per_cm": [3482, 3574, 3781, 3826], "bonded_neighbours_Å": {"O113": "H134 0.96, Al109 1.85, Al99 2.03", "O121": "H140 0.97, Al107 1.86, Al100 1.97, Zn154 2.19", "H134": "O113 0.96", "H140": "O121 0.97", "Zn154": "O155 1.79, O114 1.87, O128 2.17, O121 2.19", "O155": "H156 0.96, Zn154 1.79"}, "bader_charges_e": {"O113": -1.47, "O121": -1.49, "H134": 0.65, "H140": 0.66, "Zn154": 1.25, "O155": -1.24}, "gap_eV": {"r²SCAN+rVV10": 4.93, "HSE06-D3(BJ)": 5.82}, "band_edges_from_the_vacuum_eV": {"r²SCAN+rVV10": {"highest_filled": -6.05, "lowest_empty": -1.12}, "HSE06-D3(BJ)": {"highest_filled": -6.95, "lowest_empty": -1.13}}, "dipole_e_Å": 0.26}, {"state": "the path's start", "is": "a minimum", "energy_eV": 0.0, "lengths_Å": {"H134–O155": 3.88, "O113–H134": 0.96, "H140–O113": 1.86, "Zn154–O155": 1.79, "O121–H140": 0.97}}, {"state": "the saddle", "is": "a saddle", "energy_eV": 1.08, "lengths_Å": {"H134–O155": 1.24, "O113–H134": 1.23, "H140–O113": 1.02, "Zn154–O155": 1.95, "O121–H140": 1.58}, "angles_deg": {"O113–H134–O155": 164, "Zn154–O155–H134": 96}, "imaginary_wavenumber_per_cm": 703, "stiff_vibrations_per_cm": [1544, 1660, 2780, 3477, 3804], "bonded_neighbours_Å": {"O113": "H140 1.02, H134 1.23, Al109 1.87, Al99 2.38", "O121": "Al107 1.81, Al100 1.94, Zn154 1.97", "H134": "O113 1.23, O155 1.24", "H140": "O113 1.02", "Zn154": "O114 1.93, O155 1.95, O121 1.97, O128 2.05", "O155": "H156 0.96, H134 1.24, Zn154 1.95"}, "bader_charges_e": {"O113": -1.44, "O121": -1.52, "H134": 0.64, "H140": 0.64, "Zn154": 1.28, "O155": -1.24}, "gap_eV": {"r²SCAN+rVV10": 3.99, "HSE06-D3(BJ)": 4.97}, "dipole_e_Å": 0.73}, {"state": "the path's end", "is": "a minimum", "energy_eV": 0.95, "lengths_Å": {"H134–O155": 1.02, "O113–H134": 1.72, "H140–O113": 0.99, "Zn154–O155": 2.03, "O121–H140": 1.77}, "stiff_vibrations_per_cm": [1657, 2839, 3290, 3463, 3784], "bonded_neighbours_Å": {"O113": "H140 0.99, Al109 1.84, Al99 2.08", "O121": "Al107 1.81, Al100 1.97, Zn154 1.94", "H134": "O155 1.02", "H140": "O113 0.99", "Zn154": "O114 1.90, O121 1.94, O155 2.03, O128 2.03", "O155": "H156 0.96, H134 1.02, Zn154 2.03"}, "bader_charges_e": {"O113": -1.48, "O121": -1.52, "H134": 0.68, "H140": 0.64, "Zn154": 1.28, "O155": -1.28}, "gap_eV": {"r²SCAN+rVV10": 3.64, "HSE06-D3(BJ)": 4.6}, "dipole_e_Å": 0.97}, {"state": "the surface after the step", "is": "a minimum", "lengths_Å": {"H140–O113": 0.97, "O121–H140": 1.87}, "stiff_vibrations_per_cm": [3426, 3555], "bonded_neighbours_Å": {"O113": "H140 0.97, Al109 1.80, Al99 1.95", "O121": "Al107 1.84, Al100 2.05, Zn154 1.88", "H140": "O113 0.97", "Zn154": "O114 1.87, O121 1.88, O128 1.99"}, "bader_charges_e": {"O113": -1.5, "O121": -1.45, "H140": 0.64, "Zn154": 1.21}, "gap_eV": {"r²SCAN+rVV10": 2.54, "HSE06-D3(BJ)": 3.54}, "band_edges_from_the_vacuum_eV": {"r²SCAN+rVV10": {"highest_filled": -5.6, "lowest_empty": -3.06}, "HSE06-D3(BJ)": {"highest_filled": -6.29, "lowest_empty": -2.75}}, "dipole_e_Å": 0.82}, {"state": "the leaving gas", "is": "a molecule of H₂O", "lengths_Å": {"H134–O155": 0.96}, "stiff_vibrations_per_cm": [1633, 3776, 3880], "bonded_neighbours_Å": {"H134": "O155 0.96", "O155": "H134 0.96, H156 0.96"}, "bader_charges_e": {"H134": 0.62, "O155": -1.23}, "homo_lumo_gap_eV": {"r²SCAN+rVV10": 7.2, "HSE06-D3(BJ)": 7.96}}]}, "structures": {"about": "Positions in Å of the reacting groups and the atoms that hold them, with the vacuum along +z. The slab is periodic in its plane, so two bonded atoms may be printed a cell apart. The minima and saddles are r²SCAN+rVV10's.", "the path's start": "Al99 2.70 0.50 11.37; Al100 1.78 5.26 11.31; Al107 -0.91 4.63 11.71; Al109 3.58 3.15 11.70; O113 2.37 2.08 12.61; O114 1.48 6.70 12.57; O121 0.67 4.30 12.63; O128 3.18 4.70 12.61; H134 2.72 1.82 13.48; H140 1.08 3.42 12.69; Zn154 1.78 5.57 14.03; O155 2.01 4.92 15.69; H156 1.63 5.48 16.37", "the saddle": "Al99 2.71 0.47 11.34; Al100 1.75 5.21 11.29; Al107 -0.87 4.61 11.72; Al109 3.63 3.16 11.69; O113 2.41 2.30 12.82; O114 1.50 6.63 12.67; O121 0.68 4.16 12.52; O128 3.26 4.74 12.53; H134 2.47 2.83 13.94; H140 1.62 2.88 12.57; Zn154 1.75 5.14 13.86; O155 2.37 3.61 14.90; H156 1.77 3.23 15.55", "the path's end": "Al99 2.71 0.52 11.40; Al100 1.75 5.19 11.27; Al107 -0.88 4.61 11.72; Al109 3.64 3.13 11.68; O113 2.47 2.14 12.69; O114 1.49 6.64 12.65; O121 0.67 4.14 12.53; O128 3.25 4.69 12.59; H134 2.44 2.93 14.22; H140 1.66 2.68 12.50; Zn154 1.70 5.15 13.82; O155 2.25 3.58 14.98; H156 1.54 3.16 15.48"}, "notes_on_the_results": {"doubts": ["This path's product lies 1.3 eV above the lowest that was found in r²SCAN+rVV10, so the rise to it is this path's alone, and the step's may be far lower."]}, "run_times": ["search for the lowest product with the learned potential PET-MAD and D3(BJ), 3 runs (156 to 163 atoms): 339 to 660 s each on 16 vCPUs (AMD EPYC).", "first guesses at the step's saddles with the learned potential PET-MAD and D3(BJ), 3 runs (156 to 163 atoms): 644 to 1,009 s each on 16 vCPUs (AMD EPYC).", "relaxations with a learned potential, and not DFT, 3 runs (153 to 158 atoms): 17 to 51 s each on one shared H100.", "checks of the proposed structures with the learned potential PET-MAD and D3(BJ), 4 runs (156 to 163 atoms): 58 to 97 s each on 8 vCPUs (AMD EPYC, Intel Xeon).", "r²SCAN+rVV10 relaxation in VASP, with the learned potential PET-MAD choosing the steps, 20 runs (153 to 158 atoms): 368 to 1,345 s each on 32 vCPUs (AMD EPYC, Intel Xeon).", "r²SCAN+rVV10 single point in VASP, after a rough start in RPBE, 28 runs (153 to 158 atoms): 272 to 1,225 s each on 32 vCPUs (AMD EPYC, Intel Xeon).", "r²SCAN+rVV10 relaxation of a molecule in VASP, with the learned potential PET-MAD choosing the steps, 3 runs (3 to 9 atoms): 70 to 521 s each on 8 vCPUs (AMD EPYC, Intel Xeon).", "r²SCAN+rVV10 single point of a molecule in VASP, after a rough start in RPBE, 4 runs (3 to 9 atoms): 42 to 213 s each on 8 vCPUs (AMD EPYC, Intel Xeon).", "relaxations with the learned potential PET-MAD and D3(BJ), 3 runs (153 to 158 atoms): 133 to 164 s each on 16 vCPUs (AMD EPYC, Intel Xeon).", "search for the step's paths with the learned potential PET-MAD and D3(BJ) (156 atoms): 6,870 s on 16 vCPUs (AMD EPYC).", "searches for saddles and their ends with a learned potential, and not DFT, 3 runs (156 atoms): 22 to 168 s each on one shared H100.", "turning groups about their bonds, with no energies: 2 s on 4 vCPUs (AMD EPYC).", "r²SCAN+rVV10 search for saddles and their ends in VASP, with the learned potential PET-MAD choosing the steps (156 atoms): 8,492 s on 32 vCPUs (Intel Xeon).", "rev-vdW-DF2 single point in VASP, after a rough start in RPBE, 5 runs (153 to 156 atoms): 239 to 417 s each on 16 vCPUs (AMD EPYC, Intel Xeon).", "RPBE single point in VASP, after a rough start in RPBE, 5 runs (153 to 156 atoms): 204 to 300 s each on 16 vCPUs (AMD EPYC).", "HSE06-D3(BJ) single point in VASP, after a rough start in RPBE, 5 runs (153 to 156 atoms): 798 to 1,084 s each on 32 vCPUs (AMD EPYC, Intel Xeon).", "rev-vdW-DF2 single point of a molecule in VASP, after a rough start in RPBE (3 atoms): 39 s on 8 vCPUs (Intel Xeon).", "RPBE single point of a molecule in VASP, after a rough start in RPBE (3 atoms): 21 s on 8 vCPUs (Intel Xeon).", "HSE06-D3(BJ) single point of a molecule in VASP, after a rough start in RPBE (3 atoms): 26 s on 8 vCPUs (Intel Xeon).", "r²SCAN+rVV10 force constants by finite differences in VASP, 4 runs (153 to 156 atoms): 6,869 to 11,257 s each on 32 vCPUs (AMD EPYC, Intel Xeon).", "r²SCAN+rVV10 force constants by finite differences in VASP (3 atoms): 392 s on 8 vCPUs (Intel Xeon)."]}